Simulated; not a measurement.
{"formula": "Bi2NbO5F", "space_group": "Pca2_1", "property": "spin–orbit splittings at the band edges", "method": {"name": "r²SCAN with spin–orbit coupling", "program": "dft", "known_error": "In our tests on 11 semiconductors with no atom heavier than tellurium, r²SCAN's split-off energies were typically 5% under the measured ones (in Carrier and Wei, arXiv:cond-mat/0403409), while its gaps are usually too narrow, and its spin splittings have had only one test against measurement (Sakano et al., arXiv:1205.3005)."}, "notes": ["The bands, and so the gap, were made self-consistent with spin–orbit coupling, with no atom moved.", "Coordinates of k are in the reciprocal axes of the conventional cell.", "The remaining notes are on the crystal's structure and ground state.", "With spin–orbit coupling a gap in r²SCAN is usually too narrow, so it needn't be nearer the real one than the gap without."], "caution": "The crystal's structure or ground state is in some doubt; see the notes after the results.", "structure": {"cell": {"a": 5.422, "b": 16.678, "c": 5.421}, "sites": [["Bi", "4a", 0.0035, 0.0757, 0], ["Bi", "4a", 0.0241, 0.5769, 0.463], ["Nb", "4a", 0.0099, 0.7495, 0.0049], ["O", "4a", 0.0726, 0.6399, 0.0295], ["O", "4a", 0.2129, 0.7818, 0.3066], ["O", "4a", 0.219, 0.2495, 0.2388], ["O", "4a", 0.2397, 0.5005, 0.733], ["O", "4a", 0.2486, 0.9963, 0.7582], ["F", "4a", 0.0476, 0.1205, 0.5166]], "relaxed_in": "r²SCAN", "starting_structure": "a calculated one from the Alexandria database"}, "values": {"r²SCAN_gap_without_the_coupling_eV": 2.71, "r²SCAN_gap_with_the_coupling_eV": 2.5, "valence_top_at": "near k = (0, 0.08, 0)", "conduction_bottom_at": "near k = (0, 0.08, 0)", "valence_spin_splitting_meV": 1, "valence_spin_splitting_coefficient_α_eV_Å": "under 0.05", "conduction_spin_splitting_meV": 11, "conduction_spin_splitting_coefficient_α_eV_Å": 0.17}, "ground_state": {"method": "r²SCAN", "program": "dft", "energy_above_hull_meV_per_atom": 0, "magnetic_order": "none"}, "notes_on_the_results": {"notes": ["Without the coupling, neither edge is a threefold level that lies clear of the other bands, so no split-off energy is given.", "Spins at the valence edge: the band's two branches lie within 1 meV of each other. Near Γ they have no splitting that is linear in k, or one with a coefficient under 0.05 eV Å. The fit gives about 0.008, which is too small to be resolved here.", "Spins at the conduction edge: the band's two branches lie 11 meV apart. The edge lies 0.031 Å⁻¹ from Γ, where time reversal makes them meet, and 2.3 meV lower than the band there. Near Γ they part by 2αk, with a linear coefficient α of 0.17 eV Å along [0 1 0], 0.14 along [1 0 0], and next to nothing at right angles to both. The spins mix Rashba's pattern with Dresselhaus's. Their component along any one axis makes up at most 89% of their squared length, with each direction of k weighted by its splitting squared. But the spin–orbit field that splits the branches keeps less to one axis than the spins do, since they follow it more fully along some axes than along others. The field's share, which is the largest α² over the sum of α² along α's three principal axes, is 62%, and counts as the overall share. Rashba's pattern makes up 19% of the spins' squared length, with the same weights.", "The remaining notes are on the crystal's structure and ground state.", "The ground state's band edges weren't searched for again with spin–orbit coupling, so its gap with that may be too wide.", "Without spin–orbit coupling, a wide gap in r²SCAN of an oxide of Bi is typically within about 10% of the measured edge of absorption."]}, "run_times": {"this_property": ["r²SCAN+SOC single point with band energies (36 atoms, 18 k-points, with a search for the band edges over many further k-points): 4.2 min on 16 vCPUs (AMD EPYC)."]}}